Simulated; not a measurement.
{"formula": "FeCo7", "space_group": "Immm", "property": "relaxed structure and formation energy", "method": {"name": "r²SCAN", "program": "dft", "known_error": "On magnetic metals in our tests, it missed measured formation enthalpies by 0.08 eV per atom and volumes by 2% on average. Its competing phases and elements may have used any of our builds. Put on one zero, their energies agreed within 0.13 meV per atom in nine of ten, but about one magnetic run in fifty ended in another state."}, "notes": ["A learned potential took the relaxation's first steps, and DFT finished it. No distortion of lower symmetry was looked for, except any that an order of spins or orbitals brings, so the crystal may be unstable against one.", "The hull is built from a list of measured and predicted phases of these elements, in the same method. Most of those were relaxed by a learned potential and then loosely by DFT, which in a few left the potential's cell as it was.", "In our tests the cohesive energies of 22 transition metals missed by 0.4 eV per atom on average, and a compound carries its elements' errors in proportion.", "The states at the Fermi level are averaged over about 0.1 eV.", "A label such as Co1 counts that element's sites, in the structure's order.", "The formation energy is relative to ferromagnetic bcc Fe and ferromagnetic fcc Co (lower in r²SCAN than its usual form).", "r²SCAN puts the magnetic metals Cr, Fe and Co too low in energy beside many of their compounds, so one that has been made can seem unstable, most of all where that element is among its competing phases. In our tests, the formation energies of CoSb, Co₂P, Zr₂Co, HfCo₂, FeGe, FeSi and Cr₃Si lay about 0.1 to 0.2 eV per atom above measured ones, but those of Pt's alloys with Cr or Fe (CrPt₃, FePt, FePt₃ and Fe₃Pt) lay about as far below.", "r²SCAN can give a metal moments that are too large, or that the real one lacks, and can choose the wrong order."], "values": {"formation_energy_eV_per_atom": -0.054, "energy_above_hull_meV_per_atom": 1, "cohesive_energy_eV_per_atom": 4.77, "band_gap_eV": 0.0, "states_at_fermi_level_per_eV_per_atom": 0.83, "unenhanced_sommerfeld_coefficient_mJ_per_K2_per_mol_of_atoms": 1.95, "density_g_per_cm3": 8.78, "volume_Å3_per_atom": 11.07, "magnetic_order": "ferromagnetic", "kind_of_order_is_decided_in_this_method": true, "net_moment_μB_per_formula_unit": 16.25, "dimensions_of_bonding": 3, "is_polar": false, "nearest_neighbours_Å": {"Co–Co": 2.41, "Fe–Co": 2.43}, "neighbours": {"Fe": "12 Co (8 at 2.43 and 4 at 2.82 Å) and 2 Fe at 2.81 Å", "Co1": "4 Fe at 2.43 Å and 10 Co (4 at 2.45, 4 at 2.80 and 2 at 2.81 Å)", "Co2": "14 Co (8 at 2.41 to 2.45 and 6 at 2.80 to 2.81 Å)", "Co3": "2 Fe at 2.43 Å and 12 Co (6 at 2.43 to 2.45 and 6 at 2.80 to 2.81 Å)", "Co4": "12 Co (8 at 2.41 to 2.45 and 4 at 2.80 to 2.81 Å) and 2 Fe at 2.82 Å"}, "lowest_mixture_of_other_formulas": [{"formula": "Co", "share_of_atoms": 0.708}, {"formula": "Fe3Co4", "space_group": "I4/mmm", "share_of_atoms": 0.292, "formation_energy_eV_per_atom": -0.189, "structure_is_from": "Alexandria"}], "energy_above_that_mixture_meV_per_atom": 1}, "structure": {"cell": {"a": 2.806, "b": 3.971, "c": 15.891}, "sites": [["Fe", "2a", 0, 0, 0], ["Co", "2c", 0.5, 0.5, 0], ["Co", "4i", 0, 0, 0.2506], ["Co", "4j", 0.5, 0, 0.1245], ["Co", "4j", 0.5, 0, 0.3739]], "relaxed_in": "r²SCAN", "before_relaxation": {"source": "a calculated one from the Alexandria database", "space_group": "Immm", "cell": {"a": 2.814, "b": 3.963, "c": 16.024}, "sites": [["Fe", "2a", 0, 0, 0], ["Co", "2c", 0.5, 0.5, 0], ["Co", "4i", 0, 0, 0.2444], ["Co", "4j", 0.5, 0, 0.1206], ["Co", "4j", 0.5, 0, 0.3695]]}}, "notes_on_the_results": {"notes": ["Another structure of this formula, one from Alexandria in space group Fm-3m, lies 42 meV per atom above the crystal."]}, "run_times": {"relaxation_and_ground_state": ["The learned potential PET-OMat, first guess at the structure, which DFT may not use (8 atoms): 9 s on 4 vCPUs (AMD EPYC).", "r²SCAN single point, 20 runs (8 atoms): from 12 s (96 k-points, spin-polarised) to 1.9 min (400 k-points, spin-polarised, light settings) on 4 vCPUs (Intel Xeon), summing to 9.4 min.", "r²SCAN single point, 27 runs (spin-polarised): from 9 s (16 atoms, 196 k-points, light settings) to 65 s (16 atoms, 240 k-points, light settings) on 16 vCPUs, summing to 13 min.", "r²SCAN relaxation, 5 runs (spin-polarised): from 8 s (8 atoms, 480 k-points, 6 steps) to 3.8 min (32 atoms, 120 k-points, 12 steps) on 16 vCPUs, summing to 5.4 min.", "r²SCAN single point with band energies (8 atoms, 1,200 k-points, bands at 420 k-points, spin-polarised): 45 s on 16 vCPUs (Intel Xeon).", "Together these used 5.6 vCPU-hours."]}}